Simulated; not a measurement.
{"step": "Mo(NH3)F4* → MoF4* + NH3*", "face": "β-Mo₂N(001)", "about": "Part of a network of reactions for the thermal atomic layer deposition of Mo2N on itself. The slab was cut from the crystal at rev-vdW-DF2's lattice (a = 4.244, c = 7.987 Å), and is 10.3 Å thick, with its lowest 67% of atoms held and Mo and N outermost. In rev-vdW-DF2 it had the lowest surface energy of 12 endings with the film's own formula, of 8 low-index faces that aren't polar, each in its smallest cell. In rev-vdW-DF2's tests of this slab with Cl, CO and an adatom, a finer k-mesh than the energies' moved an energy of adsorption by up to 0.03 eV (1.3%), a wider cell (where the site was the same) by 0.01 eV (0.4%), and more held layers by 0.01 eV (0.6%), where the percentages are of those energies' mean size. In rev-vdW-DF2 3.5% of the bulk crystal's phonon modes are imaginary, down to 125i cm⁻¹, so it may distort, though this slab didn't. By that functional's static energies this ending would take up more N wherever the film is stable, so a lone fragment here binds to a face that would probably be partly covered. Vibrations are taken on a rigid slab, so by the reduced mass the stretch of a bond to one of its N, other than H's, can be a quarter or more too low. The film is taken to be this form of the crystal, though it may grow in another, or be amorphous.", "method": "Plane-wave PAW DFT in our DFT code. rev-vdW-DF2 made the structures and vibrations, from starts that learned potentials proposed, and r²SCAN+rVV10, optB88-vdW and RPBE are single points on those structures. optB88-vdW is close kin to rev-vdW-DF2, so their agreement shows little, and RPBE has no dispersion, so it binds large fragments too weakly. A star marks what is adsorbed. Each fragment is alone in its cell on a clean face, where a film that grows is crowded and rough. Energies are electronic, with no zero-point energy unless they say so. The slab is Mo72N36, with its lowest 72 atoms held, in a cell of 1.08 nm² by 27.5 Å, with a dipole correction. Its k-mesh is 2×2 shifted for structures and 3×3 shifted for energies, which are extrapolated from a Gaussian smearing of 0.2 eV. Each energy had a search for lower electronic states. rev-vdW-DF2's also tested for a magnet, and the other methods have spin only where it found one. Wavenumbers are with the slab held still, so by the reduced mass the stretch of a bond to one of its atoms is too low, by up to about half where that atom is much the lighter. Reactants and products are each at their lowest found, and apart, from runs that aren't among those timed here. Atoms count as bonded within 1.22 times the sum of their covalent radii plus 0.1 Å, and hollows of different stacking aren't told apart.", "search": "The learned potential PET-MAD began 18 scans and 40 guesses with the bonds half made, and refined the lowest, which it also tried at 24 other places. Another learned potential climbed from 32 copies of the lowest tops. DFT tried 2 of the lowest paths, and a lower one may exist. Moves between sites and conformers are taken to be faster than the step. One calculator jumped between all these structures, which is the likely cause of any warning on its trajectory's energy.", "known_errors": ["Against 15 barriers of small molecules on Ru, Rh, Ir and NiAl, derived from measurements (three are those of functionals that match molecular beams, one of them RPBE), the mean absolute error was 0.41 eV (46% of the mean size) in rev-vdW-DF2, 0.50 (55%) in r²SCAN+rVV10, 0.35 (39%) in optB88-vdW and 0.16 (18%) in RPBE. On average rev-vdW-DF2 put the 7 from the gas 0.56 eV (77%) too low, the 5 splittings on the surface 0.29 eV (31%) too low and the 3 recombinations 0.28 eV (22%) too high. In rev-vdW-DF2, 29 differences between them of over 0.2 eV (0.87 on average) were 58% off, and 86% had the right sign. So rev-vdW-DF2 missed our pass mark (0.2 eV and 25%, with differences under 50% off and 85% right in sign). RPBE met it. Trends between faces are barely tested. No measured case had a halogen, a precursor or a large ligand, or was on Mo or a silicide.", "In all 26 whole reactions that were checked against tabulated enthalpies (of metal halides, carbonyls and RuO₄), all four methods put the way from the gaseous precursor to the film too far uphill, by a mean 1.6 to 1.9 eV a molecule (47% to 57% of the mean size). Their spread doesn't show this error, and how it's shared among the steps is unknown.", "A random 162 steps were searched again on PET-MAD alone, about three times as hard and from another seed. In rev-vdW-DF2 its top was over 0.1 eV lower (about 14% of a typical barrier) in 24, and that much higher in 11. Only 10 of the lower ones were converged saddles that lead to the products, and those were at most 0.5 eV lower.", "As a test of the program alone, VASP made r²SCAN+rVV10 single points on the same structures for 1099 steps of smaller fragments without spin. Its barriers differed from our DFT code's by a mean 0.004 eV (0.6% of their mean size), and by at most 0.03."], "outcome": "The top is a saddle that was converged on DFT's forces, with a negative curvature along its mode. DFT relaxations from its two sides gave the structures before and after it. Those could stop at 0.05 eV/Å, so either may be a shelf and no true minimum.", "top_above_the_reactants_eV": {"rev-vdW-DF2": 0.97, "r²SCAN+rVV10": 1.1, "optB88-vdW": 0.98, "RPBE": 1.0, "range": "0.13 eV, 13% of their mean size (0.13 eV without RPBE)"}, "reaction_energy_eV": {"rev-vdW-DF2": -0.08, "r²SCAN+rVV10": 0.0, "optB88-vdW": -0.07, "RPBE": 0.08, "range": "0.16 eV, of values near zero (0.08 eV without RPBE)", "signs": "differ, but only by RPBE's"}, "rates": {"about": "By transition-state theory, at kT/h over the highest in free energy of the top and the two sides, with no tunnelling, diffusion or count of equivalent paths. Where two fragments meet, a constant is per site, and is to be multiplied by both coverages. The adsorbate's atoms vibrate harmonically on a rigid slab, with imaginary modes and those under 50 cm⁻¹ raised to that, which understates the entropy of what is loosely bound.", "°C": [200, 300, 400], "forward": {"rev-vdW-DF2_zero_point_change_to_the_top_eV": -0.02, "rev-vdW-DF2_prefactor_over_the_top_at_300_°C_per_s": "2.1e+12", "log10_rate_constant_per_s": {"rev-vdW-DF2": [2.2, 4.0, 5.2], "r²SCAN+rVV10": [0.8, 2.8, 4.3], "optB88-vdW": [2.1, 3.9, 5.1], "RPBE": [1.9, 3.7, 5.0], "range": [1.4, 1.2, 0.9], "range_without_RPBE": [1.4, 1.2, 0.9]}}, "backward": {"rev-vdW-DF2_zero_point_change_to_the_top_eV": -0.01, "rev-vdW-DF2_prefactor_over_the_top_at_300_°C_per_s": "1.9e+12", "log10_rate_constant_per_s": {"rev-vdW-DF2": [1.2, 3.1, 4.5], "r²SCAN+rVV10": [0.7, 2.7, 4.1], "optB88-vdW": [1.2, 3.1, 4.5], "RPBE": [2.6, 4.3, 5.5], "range": [1.9, 1.6, 1.4], "range_without_RPBE": [0.5, 0.4, 0.4]}}}, "in_rev-vdW-DF2": {"apart": {"Mo(NH3)F4*": "Mo to 4 Mo; F to 1 Mo (×4)", "MoF4*": "Mo to 4 Mo; F to 1 Mo (×4)", "NH3*": "N to 1 Mo"}, "along_the_path": {"before": {"eV_against_the_top_on_the_structures_mesh": -0.2, "parting_Mo1–N6_Å": 2.28, "bonded": "Mo to 4 Mo; F to 1 Mo (×3); N to 1 Mo"}, "top": {"eV_against_the_top_on_the_structures_mesh": 0.0, "parting_Mo1–N6_Å": 2.86, "bonded": "Mo to 4 Mo; F to 1 Mo (×3); N to 1 Mo"}, "after": {"eV_against_the_top_on_the_structures_mesh": -0.11, "parting_Mo1–N6_Å": 3.08, "bonded": "Mo to 4 Mo; F to 1 Mo (×3); N to 1 Mo"}}, "at_the_top": {"bonds_to_the_slab_Å": {"Mo1–Mo(s)": [2.76, 2.79, 2.79, 2.92], "F2–Mo(s)": [2.1], "F4–Mo(s)": [2.1], "F5–Mo(s)": [2.12], "N6–Mo(s)": [2.32]}, "own_bonds_Å": {"Mo1–F2": 2.05, "Mo1–F3": 1.93, "Mo1–F4": 2.05, "Mo1–F5": 2.01, "N6–H7": 1.03, "N6–H8": 1.03, "N6–H9": 1.03}, "bader_charge_e": -1.06, "bader_charges_e": {"Mo1": 1.52, "F2": -0.68, "F3": -0.65, "F4": -0.68, "F5": -0.66, "N6": -1.09, "H7": 0.36, "H8": 0.4, "H9": 0.4}, "work_function_eV": {"clean": 4.15, "with_it": 4.54}, "d_band_centre_of_the_bonded_atoms_when_clean_eV": -0.3, "moment_of_the_cell_μB": 0.99, "largest_move_of_a_slab_atom_Å": 0.2, "wavenumbers_cm-1": "47i 77 96 100 142 147 183 192 200 206 237 308 335 346 358 437 454 477 556 590 637 1205 1558 1565 3208 3364 3414", "structure_Å": "Mo1 0.00 0.00 1.68; F2 -1.45 1.44 1.89; F3 0.46 0.45 3.50; F4 1.43 -1.46 1.89; F5 -1.43 -1.42 1.80; N6 2.00 2.01 2.04; H7 2.72 2.73 1.84; H8 1.27 2.45 2.61; H9 2.43 1.28 2.62; Mo(s) -1.51 -1.50 -0.32; Mo(s) 1.46 1.45 -0.15; Mo(s) -1.45 1.45 -0.21; Mo(s) 1.44 -1.46 -0.21"}}, "doubts": ["Some of these results are doubtful; see the notes after them."], "notes_on_the_results": {"doubts": ["Mo(NH3)F4* has a moment in r²SCAN+rVV10 that differs from rev-vdW-DF2's by over 2 μB, so that energy may include the slab's own magnetism.", "MoF4* has a moment in r²SCAN+rVV10 that differs from rev-vdW-DF2's by over 2 μB, so that energy may include the slab's own magnetism.", "NH3* had the program's warning on its electronic state: density in vacuum.", "The top has a moment in r²SCAN+rVV10 that differs from rev-vdW-DF2's by over 2 μB, so that energy may include the slab's own magnetism."]}, "run_times": ["a search for a fragment's poses with the learned potential PET-MAD (117 atoms): 941 s on 16 vCPUs (Intel Xeon).", "a search for a step's saddles with the learned potential PET-MAD (117 atoms): 2,076 s on 16 vCPUs (Intel Xeon).", "rev-vdW-DF2 search for a saddle and its ends in our DFT code, with the learned potential PET-MAD choosing the steps, 2 runs (117 atoms): 1,009 to 1,237 s each on 16 vCPUs (AMD EPYC, Intel Xeon).", "rev-vdW-DF2 relaxation of a slab in our DFT code (108 atoms): 56 s on 16 vCPUs (AMD EPYC).", "rev-vdW-DF2 single point on a slab in our DFT code, with a search for lower electronic states, 2 runs (108 atoms): 31 to 1,487 s each on 16 vCPUs (AMD EPYC, Intel Xeon).", "r²SCAN+rVV10 single point on a slab in our DFT code, with a search for lower electronic states (108 atoms): 227 s on 16 vCPUs (AMD EPYC).", "optB88-vdW single point on a slab in our DFT code, with a search for lower electronic states (108 atoms): 95 s on 16 vCPUs (Intel Xeon).", "RPBE single point on a slab in our DFT code, with a search for lower electronic states (108 atoms): 122 s on 16 vCPUs (Intel Xeon).", "searches for saddles and their ends with a learned potential, and not DFT (117 atoms): 38 s on one shared H100.", "rev-vdW-DF2 single point on a slab in our DFT code, with a search for lower electronic states (117 atoms): 406 s on 32 vCPUs (Intel Xeon).", "r²SCAN+rVV10 single point on a slab in our DFT code, with a search for lower electronic states (117 atoms): 4,482 s on 32 vCPUs (Intel Xeon).", "optB88-vdW single point on a slab in our DFT code, with a search for lower electronic states (117 atoms): 410 s on 32 vCPUs (Intel Xeon).", "RPBE single point on a slab in our DFT code, with a search for lower electronic states (117 atoms): 404 s on 32 vCPUs (Intel Xeon).", "rev-vdW-DF2 force constants of an adsorbate by finite differences in our DFT code, 2 runs (117 atoms): 1,481 to 2,057 s each on 16 vCPUs (Intel Xeon)."]}